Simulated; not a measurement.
{"formula": "NiMn3Cr2(PO4)6", "space_group": "P1", "property": "Bader charges", "method": {"name": "r²SCAN+U (U = 2.4 eV on Ni, 1.7 eV on Mn and 1 eV on Cr), with Bader's analysis of the density", "program": "our DFT code", "known_error": "In our tests on over 100 crystals, our DFT code's and VASP's mean charges of an element differed by 0.01 e in the median, and by about 0.3 e at most, in perchlorates, where our DFT code's match a calculation with all the electrons."}, "notes": ["Sites are numbered by element in the order of the structure's list, and are given only where an element's atoms differ by 0.05 e or more.", "A Bader charge is not an oxidation state: in a salt it's usually smaller, and in an alloy it also counts how the atoms share the space.", "Our own script averages the atoms' charges, and gives any maximum of the density on a bond between two like atoms of a non-metal or metalloid to those atoms.", "The remaining notes are on the crystal's structure and ground state.", "In our tests on oxides, the gap in r²SCAN with a U missed measured ones by 0.5 eV on average, and was about as often too wide as too narrow.", "r²SCAN+U can choose the wrong magnetic order, or give one to a crystal that really has none.", "With a U, an order of the d orbitals can distort a crystal far more than it really does."], "caution": "The crystal's structure or ground state is in some doubt; see the notes after the results.", "values": {"mean_charges_e": {"Ni": 1.47, "Mn": 2.01, "Cr": 2.0, "P": 3.89, "O": -1.45}, "charges_of_unlike_sites_e": {"Mn1": 1.96, "Mn2": 2.11, "Mn3": 1.97, "O1": -1.5, "O2": -1.42, "O3": -1.47, "O4": -1.52, "O5": -1.5, "O6": -1.37, "O7": -1.48, "O8": -1.47, "O9": -1.4, "O10": -1.37, "O11": -1.44, "O12": -1.47, "O13": -1.43, "O14": -1.37, "O15": -1.48, "O16": -1.48, "O17": -1.41, "O18": -1.47, "O19": -1.45, "O20": -1.5, "O21": -1.52, "O22": -1.47, "O23": -1.42, "O24": -1.47}, "mean_basin_volumes_Å3": {"Ni": 8.7, "Mn": 7.3, "Cr": 8.8, "P": 2.8, "O": 14.5}}, "structure": {"cell": {"a": 8.215, "b": 8.224, "c": 8.322, "alpha": 61.98, "beta": 62.04, "gamma": 62}, "sites": [["Ni", "1a", 0, 0, 0], ["Mn", "1a", 0.2072, 0.218, 0.2167], ["Mn", "1a", 0.4994, 0.5037, 0.4994], ["Mn", "1a", 0.7174, 0.7071, 0.7177], ["Cr", "1a", 0.3595, 0.3555, 0.3595], ["Cr", "1a", 0.8554, 0.8596, 0.8581], ["P", "1a", 0.1077, 0.4059, 0.8055], ["P", "1a", 0.3161, 0.8979, 0.6128], ["P", "1a", 0.402, 0.8156, 0.112], ["P", "1a", 0.6058, 0.3118, 0.9034], ["P", "1a", 0.8091, 0.1065, 0.4072], ["P", "1a", 0.9026, 0.6097, 0.3069], ["O", "1a", 0.0478, 0.2494, 0.8293], ["O", "1a", 0.1071, 0.4433, 0.2982], ["O", "1a", 0.1095, 0.9114, 0.7568], ["O", "1a", 0.1769, 0.377, 0.9564], ["O", "1a", 0.2508, 0.8371, 0.0467], ["O", "1a", 0.2682, 0.4315, 0.5973], ["O", "1a", 0.3137, 0.1022, 0.4624], ["O", "1a", 0.3516, 0.9743, 0.1874], ["O", "1a", 0.3643, 0.7465, 0.5252], ["O", "1a", 0.4246, 0.6051, 0.2722], ["O", "1a", 0.4467, 0.2975, 0.1073], ["O", "1a", 0.4692, 0.8382, 0.6992], ["O", "1a", 0.5313, 0.3696, 0.7404], ["O", "1a", 0.6004, 0.2714, 0.4283], ["O", "1a", 0.6093, 0.8003, 0.9661], ["O", "1a", 0.6838, 0.4601, 0.874], ["O", "1a", 0.7417, 0.5319, 0.3584], ["O", "1a", 0.7551, 0.1066, 0.9141], ["O", "1a", 0.7852, 0.9545, 0.6138], ["O", "1a", 0.8359, 0.0489, 0.25], ["O", "1a", 0.8714, 0.6846, 0.4542], ["O", "1a", 0.9178, 0.7546, 0.102], ["O", "1a", 0.9477, 0.6138, 0.7863], ["O", "1a", 0.9657, 0.1756, 0.3758]], "relaxed_in": "r²SCAN+U (U = 2.4 eV on Ni, 1.7 eV on Mn and 1 eV on Cr)", "starting_structure": "a calculated one from the Alexandria database"}, "ground_state": {"method": "r²SCAN+U", "program": "our DFT code", "energy_above_hull_meV_per_atom": 86, "magnetic_order": "ferrimagnetic", "kind_of_order_is_decided_in_this_method": false}, "notes_on_the_results": {"notes": ["The remaining notes are on the crystal's structure and ground state.", "The crystal's relaxation began in space group R3 with 36 atoms in the primitive cell, and didn't keep that symmetry.", "The magnetic order is undecided, since the lowest states are too close to rank with confidence.", "The gap depends on the order: in r²SCAN+U and on the same k-points, another state, with opposed spins and no net moment, has a gap that is 0.19 eV wider."]}, "run_times": {"this_property": ["Our DFT code, r²SCAN+U single point with Bader charges (36 atoms, 144 k-points, spin-polarised): 3.8 min on 16 vCPUs (AMD EPYC)."]}}